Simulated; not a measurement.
{"formula": "WO3", "space_group": "Cmcm", "property": "Seebeck coefficient against doping and temperature", "of": {"carriers": "holes"}, "method": {"name": "Boltzmann equation at a constant relaxation time, on HSE06's bands with spin–orbit coupling, as our own script fitted them to its levels and r²SCAN's", "program": "The DFT code and BoltzTraP2 26.3.1", "known_error": "In our only tests with gaps over 1 eV in r²SCAN, on three oxides and TiCoSb, whose gaps reach 2.2 eV, it fell short of all 14 measured coefficients, typically by a third."}, "notes": ["BoltzTraP2 interpolated the bands from 525 k-points that symmetry leaves distinct, and misses further points near the edges by about 1 meV.", "Each mass is that of one parabolic band with as many holes and the same conductivity or Seebeck coefficient.", "The values without an axis are for grains of all orientations side by side.", "While one sign of carrier conducts, the coefficient depends on how the relaxation time changes with energy, and not on its length. The second set of values has scattering in proportion to the density of states, which in doped crystals missed measurements by more, nearly always falling short, and sometimes had the wrong sign.", "Doping only moves the Fermi level in the static crystal's bands, which is crude at 10²¹ per cm³. Phonon drag and polarons are left out, and whether the crystal can be so doped or so heated isn't calculated.", "The remaining notes are on the crystal's structure and ground state.", "The gap in r²SCAN is typically 20 to 30% too narrow, by our tests.", "With spin–orbit coupling a gap in r²SCAN is usually too narrow, so it needn't be nearer the real one than the gap without."], "caution": "Some of these results are doubtful; see the notes after them.", "values": {"net_doping_per_cm3": [1e+18, 1e+19, 1e+20, 1e+21], "seebeck_coefficient_microvolt_per_K": {"300 K": [723, 525, 326, 130], "600 K": [783, 585, 386, 189], "900 K": [822, 623, 425, 228]}, "seebeck_coefficient_with_scattering_by_density_of_states_microvolt_per_K": {"300 K": [713, 515, 318, 126], "600 K": [772, 573, 375, 176], "900 K": [803, 605, 406, 208]}, "seebeck_coefficient_by_axis_microvolt_per_K": {"a": {"300 K": [723, 525, 326, 130], "600 K": [784, 586, 388, 191], "900 K": [826, 628, 430, 234]}, "b": {"300 K": [724, 526, 327, 130], "600 K": [784, 586, 388, 191], "900 K": [826, 627, 429, 233]}, "c": {"300 K": [722, 524, 325, 130], "600 K": [781, 582, 384, 186], "900 K": [814, 616, 418, 220]}}, "conductivity_over_relaxation_time_1e18_per_ohm_m_s": {"300 K": [0.018, 0.18, 1.8, 18], "600 K": [0.017, 0.17, 1.7, 17], "900 K": [0.017, 0.17, 1.7, 17]}, "conductivity_over_relaxation_time_by_axis_1e18_per_ohm_m_s": {"a": {"300 K": [0.016, 0.16, 1.6, 16], "600 K": [0.016, 0.16, 1.6, 16], "900 K": [0.015, 0.15, 1.5, 15]}, "b": {"300 K": [0.017, 0.17, 1.7, 17], "600 K": [0.017, 0.17, 1.7, 16], "900 K": [0.016, 0.16, 1.6, 16]}, "c": {"300 K": [0.02, 0.2, 2.0, 20], "600 K": [0.02, 0.2, 2.0, 20], "900 K": [0.019, 0.19, 1.9, 19]}}, "fermi_level_below_the_valence_band_top_eV": {"300 K": [-0.16, -0.1, -0.04, 0.05], "600 K": [-0.36, -0.24, -0.12, 0.02], "900 K": [-0.58, -0.4, -0.22, -0.02]}, "conductivity_mass_in_electron_masses": {"300 K": [1.6, 1.6, 1.6, 1.6], "600 K": [1.6, 1.6, 1.6, 1.6], "900 K": [1.7, 1.7, 1.7, 1.7]}, "seebeck_mass_in_electron_masses": {"300 K": [5.9, 5.9, 5.8, 5.0], "600 K": [4.7, 4.7, 4.7, 4.4], "900 K": [4.2, 4.2, 4.2, 4.1]}, "highest_power_factor_over_relaxation_time_1e10_W_per_m_K2_s": {"300 K": 31, "600 K": 62, "900 K": 87}, "doping_at_that_power_factor_per_cm3": {"300 K": 6e+20, "600 K": 1e+21, "900 K": 1e+21}, "seebeck_coefficient_at_that_power_factor_microvolt_per_K": {"300 K": 168, "600 K": 189, "900 K": 228}, "gap_of_these_bands_eV": 2.65}, "structure": {"cell": {"a": 5.469, "b": 5.505, "c": 7.431}, "sites": [["W", "4c", 0, 0.0637, 0.25], ["O", "4a", 0, 0, 0], ["O", "8g", 0.2526, 0.7699, 0.25]], "relaxed_in": "r²SCAN", "starting_structure": "a calculated one from the Materials Project"}, "ground_state": {"method": "r²SCAN", "program": "dft", "energy_above_hull_meV_per_atom": 0, "magnetic_order": "none"}, "notes_on_the_results": {"notes": ["The bands are r²SCAN's, corrected by a fit to HSE06's own levels at 51 k-points. Near the edges the fit misses a point that is left out of it by about 2 meV, on average.", "The bands have a gap of 2.65 eV, against a gap of 1.76 eV in r²SCAN with spin–orbit coupling.", "Within 0.3 eV of their top, the valence bands have maxima at the zone-boundary point k = (0, 1, 0) (one valley, shared by 2 bands) and at the zone-boundary point k = (0, 1, 0) (one valley, shared by 2 bands, 0.24 eV lower). Here k is in the reciprocal axes of the conventional cell. Valleys with a barrier of under 15 meV between them count as one.", "The highest power factor is sought among the dopings of 10¹⁷ to 10²¹ per cm³ that give the coefficient the carriers' own sign, and leave the Fermi level within 0.5 eV of the gap. At 600 and 900 K it is still rising at one of those limits."]}, "run_times": {"this_property": ["r²SCAN+SOC single point with band energies, 5 runs (8 atoms, 72 k-points): from 9 s (bands at 37 k-points) to 14 s (bands at 146 k-points) on 16 vCPUs (AMD EPYC), summing to 58 s.", "r²SCAN+SOC single point with band energies (8 atoms, 72 k-points, bands at 18 k-points): 12 s on 4 vCPUs (AMD EPYC).", "Gaussian-process model of a hybrid's correction to the bands, 3 runs: 2 s each on 4 vCPUs (AMD EPYC), summing to 6 s.", "HSE06+SOC single point with band energies, 2 runs (8 atoms, 75 k-points, light settings): 38 s (bands at 18 k-points) and 46 s (bands at 15 k-points) on 16 vCPUs (AMD EPYC).", "BoltzTraP2, band interpolation and Boltzmann transport (8 atoms, 9 bands, 525 irreducible k-points): 10 s on 4 vCPUs (AMD EPYC).", "BoltzTraP2, band interpolation and search for valleys (8 atoms, 9 bands, 525 irreducible k-points): 5 s on 4 vCPUs (AMD EPYC).", "Together these used 40 vCPU-minutes."]}}